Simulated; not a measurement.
{"series": "The antiphase boundary on (1 1 1), with a shift of 1/2[1 0 -1] in L1₀ crystals", "what_changes": "the crystal", "about": "These values are gathered from the members' own records, and the series may have further members that aren't given here. A pair of members is compared in the methods that have both. The methods disagree on it if two put it in opposite orders, each by more than any stated margin, and it's otherwise too close to tell if one is within that margin. Signs are counted likewise. A percentage is null where the mean size is within the margin. Agreement between methods doesn't show that they're right.", "quantities": [{"quantity": "the fault's energy, in mJ/m²", "methods_and_checks": [{"for": ["FeNi", "FePd", "FePt", "CoPt"], "about": "This method missed its check against measurements. On 15 faults in eight ordered metals the median error was 41% (57 mJ/m²), 13 were too high, seven of them twofold or more, and only 52 of 75 pairs were in the right order."}, {"for": ["CuAu"], "about": "r²SCAN relaxed a member in our DFT code, with plane waves and PAW, and any other functional is a single point on that structure, scaled to its own volume but for HSE06 and TASK. This method missed its check against measurements. On 15 faults in eight ordered metals the median error was 41% (57 mJ/m²), 13 were too high, seven of them twofold or more, and only 52 of 75 pairs were in the right order."}], "members": [{"member": "FeNi"}, {"member": "FePd"}, {"member": "FePt"}, {"member": "CoPt"}, {"member": "CuAu", "r2SCAN": 70.5, "PBEsol": 61.5, "RPBE": 68.3, "LDA": 52.7, "r2SCAN in VASP": 72.4}]}]}